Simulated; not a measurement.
{"title": "A matched pair for the selective deposition of Ru: Ru(EtCp)₂, with PhCOOH as the inhibitor, on Ru(0001) and on SiO₂", "precursor": "Ru(EtCp)₂ [bis(ethylcyclopentadienyl)ruthenium]", "inhibitor": "PhCOOH [benzoic acid]", "series": ["Selective deposition: Ru(EtCp)₂ [bis(ethylcyclopentadienyl)ruthenium], after each inhibitor, on two surfaces. The first is bare Ru(0001), and the second is amorphous SiO₂ with 4.1 OH per nm²"], "method": "Plane-wave PAW DFT, on periodic slabs. Learned potentials quenched any glass and proposed the poses and paths, and r²SCAN+rVV10 refined the lowest, so it gives the structures, bond lengths and charges. The other functionals' energies are single points on those structures, with hybrids only where the slab has a gap. A lower pose or path may exist, and only a few sorts of first reaction were searched. On a layer those were up to three sorts at what is left of the surface, and one attack on the inhibitor.", "known_errors": "Such calculations failed our test of whether they predict a measured selectivity. A kinetic rule, which we fixed beforehand, turned their energies into a call of growth on one surface, on the other, or with no selectivity. It was right for 22 of 50 published cases (44%), where always saying “no selectivity” is right for 25. Of the 25 selective cases it got 6 and had 3 backwards, and it called 9 of the other 25 selective. Where all the functionals agreed it was right for 19 of 38. On 24 further cases it got 11, as does that same guess. This tests the slabs, the energies and that rule together, and says nothing of any one energy's accuracy. The simpler comparisons of rates that are given here weren't tested themselves, and neither they nor the methods' agreement should be read as a forecast of whether or where a film grows. Each surface is one small, ideal patch, which is taken to stay as it is. A rate is that of the most reactive site that was found, however scarce, so a face with few such sites can seem as reactive as one with many. Steps, grain boundaries, dirt, later reactions, the precursor's decomposition in the gas and the growth of nuclei are left out, so a ratio of first steps' rates isn't a film's selectivity. This method's transition states missed our check against measurements: r²SCAN+rVV10 put 18 of 19, mostly of small molecules on silicon and metals, lower against the gas than experiments do, and was off by 0.38 eV on average (76% of their mean size, or 3.7 decades in a rate at 250 °C), and rev-vdW-DF2 by 0.30 eV (59%). A second check judged r²SCAN+rVV10's mean errors by pass marks that we fixed beforehand. Its measurements are mostly of small molecules, and its desorptions mostly of weakly bound ones, near 200 K. The 55 free-energy barriers to desorption from metals were 22% off, mostly too high, which passes, but is no better than guessing one value for all (rev-vdW-DF2 was 30% off, mostly too low, and misses). Without Au and Ag r²SCAN+rVV10's error is 32%, which would miss. The 31 on bare oxides and graphite were 18% off, which passes (rev-vdW-DF2 was 29% off, and misses). The 20 prefactors of desorption were 1.5 decades off, mostly too high, which only just passes, but is no better than guessing one value for all. The 16 free-energy barriers to a first reaction on metals were 26% off, mostly too low, which misses (rev-vdW-DF2 was 26% off, mostly too low, and misses). The 14 free-energy barriers to a layer's decomposition on metals were 51% off, mostly too high, which misses, and is no better than guessing one value for all (rev-vdW-DF2 was 50% off, and misses). The worst was four times too high, in a perfect layer that left its fragments no free site, and 3 more layers gave no value. The 10 chances that a precursor reacts at a collision were 4.2 decades off, too high in 8, which misses, and is no better than guessing one value for all (rev-vdW-DF2 was 4.0 decades off, too high in 8, and misses). About half of those references are our estimates from the dose that saturates a face, whereas the calculation is for its best site. The 12 chances that H₂ or CH₄ reacts at a collision with a metal were 1.6 decades off, too high in 12, which passes (rev-vdW-DF2 was 1.0 decades off, too high in 10, and passes). The 43 full layers' densities were 27% off, which misses. On metals the outcome was right for 42 of 43 molecules that react on heating, and 18 of 27 that leave whole, which misses. Another 5 of its slowest cases hadn't ended. No rate was checked for a precursor of Mo, Ru or Hf, on a native oxide, or for any precursor on a layer. The SiO₂ slab isn't in its lowest form. The values here count from the slab as it was prepared, unless they say otherwise.", "definitions": "Energies are electronic ones, in eV, with no zero-point term. A binding energy, a top and a reaction energy count from the surface and the molecule apart, and are negative where they lie lower. A reaction's top is its highest saddle, or what stands in for one, and its products may lie higher still. Its barrier is that top above the whole molecule's bound state, as it's given. No barrier was searched between that state and the gas or a path's start, so the desorption barrier is taken as the binding's size. A reaction's values are those of the site where its path was followed, and its product may lie lower at another. A table of the fastest reaction's rates takes each method's own fastest at each temperature. But on a layer each reaction's way in from the gas was followed too, and gives the top where it's the harder step. A layer's loss counts from the intact layer, with any co-reactant apart. It's that of one of the better-held molecules, so a weaker one may go sooner, and the last ones later. A method that has no value for it is given r²SCAN+rVV10's in the fates. Those and the uptakes are a freshly dosed layer's, before any co-reactant. A star marks what is bound to the surface, and ·H a molecule or ligand that has taken up a hydrogen.", "rates": {"about": "Rates are by transition-state theory, from each named method's energies on r²SCAN+rVV10's structures, with a value for each temperature. The spread is the range of the methods' logarithms. rev-vdW-DF2 and optB88-vdW are close kin, so their agreement shows little. Gases are ideal, with their translation, rigid rotation, symmetry number and spin. Calculated vibrations are r²SCAN+rVV10's harmonic ones, of the whole molecule and of the surface's light atoms that it engages. A small imaginary one counts as real, and any under 50 cm⁻¹ is raised to that. Estimated vibrations come from a rule of ours, which turns a gas's rigid motions into soft vibrations and is fitted to calculated ones, so their prefactors are only typical ones. On 919 calculated states, most of them outside that fit, it misses the free energy's thermal part by 12% on average (about 13-fold in a rate at 280 °C), and by far more with bulky ligands, so it's shifted to match a like calculated state where there is one. For a bulky precursor that is bonded or reacting on an insulator's layer, that shift instead comes from fits of ours to how tightly its structure is held, made on about 4,000 calculated states. With each face left out in turn, they miss those states' thermal part by 5% on average (about threefold in a rate at 250 °C). They're less sure in the most crowded states, and at a top that is no saddle. On a conductor's layer the same fits are used, and are less sure, since they were made on insulators. They're corrected there by half of their mean miss on the clean face, for that precursor or else for others. Every site is taken to cover 0.2 nm², to match the calculated one, to ignore its neighbours and to trap each molecule that strikes it while it's empty. Desorption follows from that by detailed balance. “At once” marks a constant over kT/h, about 10¹³ s⁻¹, where this theory fails and no spread is given. A reaction's rate is how fast an unreacted site is converted for good, if that were its only reaction. A product can fall back until its by-product leaves, or until a further step uses it up, which is assumed to take a second. Only the time that a site spends unreacted is counted, so a rate can exceed that step's. A layer's group that leaves as a molecule counts as lost only once it's in the gas. An H atom that splits off an arriving molecule on a metal is assumed not to return. The rate includes the wait for a molecule, so it can't exceed the collisions, and methods that all reach that limit may still differ on the barrier. Tunnelling, other conformers and a weakly bound molecule's free gliding are left out, so the spread isn't the whole error. These are single steps on an ideal face, and not rates of growth.", "celsius": [150, 250, 350], "pressures_Pa": {"precursor": 10, "inhibitor": 100}}, "surfaces": {"Ru(0001)": {"is": "bare Ru(0001)", "work_function_eV": {"r²SCAN+rVV10": 5.15}}, "SiO₂": {"is": "amorphous SiO₂ with 4.1 OH per nm²", "note": "This is one patch of 1.5 nm² of one glass, whose sites differ from each other and from other patches'. It has strained small rings, and hollows about 5 Å deep.", "slab's_band_edges_from_the_vacuum_eV": {"r²SCAN+rVV10": {"highest_filled": -8.15, "lowest_empty": -1.93}, "HSE06-D3(BJ)": {"highest_filled": -9.09, "lowest_empty": -1.75}}}}, "precursor_on_the_clean_surfaces": {"Ru(0001)": {"cell": "1.01 nm², 64 atoms before the gas, 3×3 k-points and 510 eV", "doubts": ["Some of these results are doubtful; see the notes after them."], "whole_molecule": {"held_by": "3 bonds between its Ru and the face's Ru and 5 bonds between its C and the face's Ru", "shortest_distances_Å": {"its Ru to the face's Ru": 2.56, "its C to the face's Ru": 2.14}, "its_most_stretched_bond": "Ru–C, by 114%", "bader_charge_of_the_bound_molecule_e": -0.38, "binding_energy_eV": {"r²SCAN+rVV10": -3.15, "rev-vdW-DF2": -2.7, "optB88-vdW": -2.62, "spread": "0.53 eV (17%)"}, "vibrations": "calculated", "desorption": {"log10_prefactor_per_second_at_250_C": 18.1, "log10_rate_constant_per_second": {"r²SCAN+rVV10": [-20.3, -13.0, -8.0], "rev-vdW-DF2": [-15.0, -8.6, -4.3], "optB88-vdW": [-14.0, -7.9, -3.7], "spread": [6.3, 5.1, 4.3]}}}, "fastest_reaction_by_r²SCAN+rVV10_at_250_C": {"equation": "Ru(EtCp)₂ → C₁₄H₁₇Ru* + H*, by C–H scission", "doubts": ["Its top is the highest structure on the lowest way through all that DFT's search calculated, and may be no true saddle.", "Some of these results are doubtful; see the notes after them."], "sort": "scission of one of its C–H bonds", "lengths_at_its_top_Å": {"C–H, parting": 1.44}, "bader_charge_of_the_gas's_atoms_at_its_end_e": -0.59, "reaction_energy_eV": {"r²SCAN+rVV10": -3.94, "rev-vdW-DF2": -3.44, "optB88-vdW": -3.31, "spread": "0.63 eV (16%)"}, "vibrations": "calculated", "log10_prefactor_per_second_at_250_C": 13.0, "notes_on_the_results": {"doubts": ["An approximate top stands in for its transition state, so its rate is rough.", "On its path the molecule comes near its periodic image, so the values include that contact."]}}, "other_reactions": [{"equation": "Ru(EtCp)₂ → Ru(EtCp)* + EtCp*", "no_result": "DFT followed it, but its top, its product or its rate was unsound, so its values are left out. As calculated it wasn't clearly faster than those that are given, though it might be."}], "notes_on_the_results": {"doubts": ["The bound molecule comes within 2.3 Å of its periodic image, so its energy includes that contact.", "The bound molecule has a bond far longer than in the gas (Ru–C, by 114%), so it's only loosely called whole. Its binding, and the barriers that count from it, are those of a molecule that has already opened or partly come apart."]}}, "SiO₂": "It isn't given here."}, "inhibitor_on_the_clean_surfaces": {"Ru(0001)": {"cell": "1.01 nm², 64 atoms before the gas, 3×3 k-points and 540 eV", "whole_molecule": {"held_by": "4 bonds between its C and the face's Ru and 2 bonds between its O and the face's Ru", "shortest_distances_Å": {"its C to the face's Ru": 2.13, "its O to the face's Ru": 2.21}, "its_most_stretched_bond": "C–C, by 4%", "bader_charge_of_the_bound_molecule_e": -0.77, "binding_energy_eV": {"r²SCAN+rVV10": -3.45, "rev-vdW-DF2": -2.87, "optB88-vdW": -2.57, "spread": "0.88 eV (26%)"}, "vibrations": "calculated", "desorption": {"log10_prefactor_per_second_at_250_C": 19.4, "log10_rate_constant_per_second": {"r²SCAN+rVV10": [-22.2, -14.2, -8.8], "rev-vdW-DF2": [-15.2, -8.6, -4.1], "optB88-vdW": [-11.7, -5.7, -1.7], "spread": [10.5, 8.5, 7.1]}}}, "fastest_reaction_by_r²SCAN+rVV10_at_250_C": {"equation": "PhCOOH → C₇H₅O₂* + H*, by O–H scission", "sort": "scission of its O–H bond", "lengths_at_its_top_Å": {"O–H, parting": 1.31}, "bader_charge_of_the_gas's_atoms_at_its_end_e": -1.43, "vibrations": "calculated", "log10_prefactor_per_second_at_250_C": 12.9}, "other_reactions": [{"equation": "PhCOOH → C₇H₅O₂* + H*, by C–H scission"}]}, "SiO₂": {"cell": "1.45 nm², 101 atoms before the gas, 1×1 k-points and 540 eV", "whole_molecule": {"held_by": "2 hydrogen bonds between its O and the face's H and 1 hydrogen bond between its H and the face's O", "shortest_distances_Å": {"its O to the face's H": 1.66, "its H to the face's O": 1.86}, "bader_charge_of_the_bound_molecule_e": 0.05, "binding_energy_eV": {"r²SCAN+rVV10": -1.45, "rev-vdW-DF2": -1.35, "optB88-vdW": -1.63, "HSE06-D3(BJ)": -1.53, "ωB97M-V": -1.42, "spread": "0.28 eV (19%)"}, "vibrations": "calculated", "desorption": {"log10_prefactor_per_second_at_250_C": 19.2, "log10_rate_constant_per_second": {"r²SCAN+rVV10": [3.1, 6.2, 8.2], "rev-vdW-DF2": [4.2, 7.1, 9.0], "optB88-vdW": [1.0, 4.5, 6.8], "HSE06-D3(BJ)": [2.1, 5.4, 7.6], "ωB97M-V": [3.5, 6.5, 8.5], "spread": [3.2, 2.6, 2.2]}}}, "fastest_reaction_by_r²SCAN+rVV10_at_250_C": {"equation": "OH* + PhCOOH → C₇H₅O₂* + H₂O", "doubts": ["Some of these results are doubtful; see the notes after them."], "sort": "condensation of its O–H with the face's O–H group", "lengths_at_its_top_Å": {"O–H, parting": 1.06, "Si–O, parting": 1.74, "H–O, forming": 1.41, "Si–O, forming": 1.86}, "reaction_energy_with_the_by_product_in_the_gas_eV": {"r²SCAN+rVV10": -0.18, "rev-vdW-DF2": -0.12, "optB88-vdW": -0.35, "HSE06-D3(BJ)": -0.27, "ωB97M-V": -0.26, "spread": "0.23 eV (128%)"}, "the_same_with_the_product_settled_to_a_lower_form_which_the_rates_do_not_use_eV": {"r²SCAN+rVV10": -0.4, "rev-vdW-DF2": -0.37, "optB88-vdW": -0.54, "HSE06-D3(BJ)": -0.49, "ωB97M-V": -0.41, "spread": "0.17 eV (43%)"}, "desorption_barrier_of_the_by_product_eV": {"r²SCAN+rVV10": 0.69, "rev-vdW-DF2": 0.64, "optB88-vdW": 0.68, "HSE06-D3(BJ)": 0.66, "ωB97M-V": 0.63, "spread": "0.06 eV (9%)"}, "vibrations": "calculated and estimated", "log10_prefactor_per_second_at_250_C": 14.5, "notes_on_the_results": {"doubts": ["Its top has no imaginary vibration among the atoms that were moved, so it's very flat, or needs more of the face to move."]}}, "other_reactions": [{"equation": "PhCOOH → C₇H₅O₂* + H*, by O–H scission, opening one of the face's Si–O bonds", "notes_on_the_results": {"doubts": ["At 250 °C its product mostly falls back."]}}]}}, "inhibitor_layers": {"Ru(0001)": {"form": "a layer of C₇H₅O₂ from PhCOOH, held by C–Ru and O–Ru bonds (PhCOOH → C₇H₅O₂* + ½ H₂)", "molecules_in_the_cell": 3, "molecules_per_nm2": 1.9, "height_Å": 2.7, "bonds_to_the_face": {"O–Ru": {"for_each_molecule": 2.0, "mean_Å": 2.11}, "C–Ru": {"for_each_molecule": 6.0, "mean_Å": 2.33}}, "share_of_the_face_hidden_from_above": 0.85, "widest_opening_from_above_Å": 2.0, "widest_opening_with_one_missing_Å": 7.0, "energy_of_adding_the_first_eV": {"r²SCAN+rVV10": -3.62, "rev-vdW-DF2": -3.08, "optB88-vdW": -2.83, "spread": "0.79 eV (22%)"}}, "SiO₂": {"form": "a layer of C₇H₅O₂ from PhCOOH, held by O–Si bonds, in place of some of the face's OH (PhCOOH + OH* → C₇H₅O₂* + H₂O)", "molecules_in_the_cell": 5, "molecules_per_nm2": 3.4, "height_Å": 4.6, "bonds_to_the_face": {"O–Si": {"for_each_molecule": 1.0, "mean_Å": 1.65}}, "hydrogen_bonds": {"the face's O–H to its O": {"for_each_molecule": 0.2, "mean_Å": 1.76}}, "share_of_the_face_hidden_from_above": 0.89, "widest_opening_from_above_Å": 1.7, "widest_opening_with_one_missing_Å": 3.8, "face's_protons_left_in_the_cell": {"O–H": 1}, "energy_of_adding_the_first_eV": {"r²SCAN+rVV10": -0.4, "rev-vdW-DF2": -0.36, "optB88-vdW": -0.54, "HSE06-D3(BJ)": -0.49, "ωB97M-V": -0.41, "spread": "0.18 eV (45%)"}, "loss_by_heat": {"equation": "C₇H₅O₂* + H* → PhCOOH", "doubts": ["Some of these results are doubtful; see the notes after them."], "note": "In r²SCAN+rVV10 its top is crossed far faster than this, and the rate is set by the escape of what leaves.", "reaction_energy_with_the_by_product_in_the_gas_eV": {"r²SCAN+rVV10": 1.82, "rev-vdW-DF2": 1.52, "optB88-vdW": 1.83, "HSE06-D3(BJ)": 1.83, "ωB97M-V": 1.82, "spread": "0.31 eV (17%)"}, "vibrations": "calculated and estimated", "notes_on_the_results": {"doubts": ["Its top has no imaginary vibration among the atoms that were moved, so it's very flat, or needs more of the face to move.", "The step C₇H₅O₂* + H* → PhCOOH uses up a cell's 1 remaining acidic H, so by itself it can take at most 1 of its 5 molecules, and only thins the layer.", "The layer is crowded, in that its weakest molecule gains up to 0.5 eV less than a lone one in r²SCAN+rVV10. Any one molecule's loss can relieve that, so a fast loss may only thin the layer."]}}}}, "precursor_on_a_full_layer": {"Ru(0001)": {"cell": "1.57 nm², with 142 atoms in the slab and its layer, 2×2 k-points and a cutoff of 540 eV", "not_searched": ["The clean face's reaction Ru(EtCp)₂ → Ru(EtCp)* + EtCp* wasn't searched here."], "whole_molecule": {"held_by": "no bond or hydrogen bond, going by distances", "shortest_distances_Å": {"its H to an inhibitor's O": 2.28}, "height_of_its_Ru_above_the_undisturbed_layer's_highest_heavy_atom_Å": 4.1, "bader_charge_of_the_bound_molecule_e": 0.02, "binding_energy_eV": {"r²SCAN+rVV10": -0.96, "rev-vdW-DF2": -0.84, "optB88-vdW": -1.12, "spread": "0.28 eV (29%)"}, "vibrations": "estimated", "desorption": {"log10_prefactor_per_second_at_250_C": 18.2, "log10_rate_constant_per_second": {"r²SCAN+rVV10": [8.1, 10.1, 11.4], "rev-vdW-DF2": [9.6, 11.3, 12.4], "optB88-vdW": [6.2, 8.5, 10.1], "spread": [3.4, 2.8, 2.3]}}}, "fastest_reaction_by_r²SCAN+rVV10_at_250_C": {"equation": "Ru(EtCp)₂ → C₁₄H₁₇Ru* + H*, by C–H scission", "doubts": ["Some of these results are doubtful; see the notes after them."], "sort": "scission of one of its C–H bonds", "lengths_at_its_top_Å": {"C–H, parting": 1.61}, "reaction_energy_eV": {"r²SCAN+rVV10": 0.55, "rev-vdW-DF2": 0.74, "optB88-vdW": 0.51, "spread": "0.23 eV (42%)"}, "vibrations": "estimated", "log10_prefactor_per_second_at_250_C": 12.5, "notes_on_the_results": {"doubts": ["By r²SCAN+rVV10 at 250 °C its H could return within a second, so its rate holds only if that H is carried off.", "The search moved inhibitors by up to 2.0 Å across the face, and the energies include that. No barrier to those moves was calculated, so the layer may block more than this shows."]}}}, "SiO₂": {"note": "These take the layer as given, though r²SCAN+rVV10 doesn't show it to stay at 250 or 350 °C.", "cell": "1.45 nm², with 161 atoms in the slab and its layer, 1×1 k-points and a cutoff of 540 eV", "whole_molecule": {"held_by": "no bond or hydrogen bond, going by distances", "shortest_distances_Å": {"its H to an inhibitor's H": 2.28}, "height_of_its_Ru_above_the_undisturbed_layer's_highest_heavy_atom_Å": 0.5, "bader_charge_of_the_bound_molecule_e": 0.0, "binding_energy_eV": {"r²SCAN+rVV10": -0.82, "rev-vdW-DF2": -0.69, "optB88-vdW": -1.1, "HSE06-D3(BJ)": -0.84, "spread": "0.41 eV (50%)"}, "vibrations": "estimated", "desorption": {"log10_prefactor_per_second_at_250_C": 18.2, "log10_rate_constant_per_second": {"r²SCAN+rVV10": [9.8, 11.5, 12.5], "rev-vdW-DF2": [11.3, 12.7, "at once"], "optB88-vdW": [6.5, 8.8, 10.3], "HSE06-D3(BJ)": [9.6, 11.3, 12.4], "spread": [4.8, 3.9, null]}}}}}, "precursor_on_a_layer_with_one_molecule_missing": {"Ru(0001)": {"cell": "1.57 nm², with 128 atoms in the slab and its layer, 2×2 k-points and a cutoff of 540 eV", "doubts": ["Some of these results are doubtful; see the notes after them."], "not_searched": ["No further reaction was searched, since in the learned potential the precursor reacts freely with the face itself."], "whole_molecule": {"held_by": "bonding of its Ru to the face's Ru and bonding of its C to the face's Ru", "shortest_distances_Å": {"its C to the face's Ru": 2.12, "its Ru to the face's Ru": 2.56}, "height_of_its_Ru_above_the_undisturbed_layer's_highest_heavy_atom_Å": 0.0, "bader_charge_of_the_bound_molecule_e": -0.25, "binding_energy_eV": {"r²SCAN+rVV10": -2.53, "rev-vdW-DF2": -2.13, "optB88-vdW": -2.17, "spread": "0.40 eV (16%)"}, "vibrations": "estimated", "desorption": {"log10_prefactor_per_second_at_250_C": 18.4, "log10_rate_constant_per_second": {"r²SCAN+rVV10": [-11.4, -5.7, -1.8], "rev-vdW-DF2": [-6.7, -1.8, 1.4], "optB88-vdW": [-7.1, -2.2, 1.1], "spread": [4.7, 3.9, 3.2]}}}, "fastest_reaction_by_r²SCAN+rVV10_at_250_C": {"equation": "Ru(EtCp)₂ → C₁₄H₁₇Ru* + H*, by C–H scission", "doubts": ["Its product was made from a whole precursor that had reached the metal, by moving one H atom, and no path to that form was searched.", "Some of these results are doubtful; see the notes after them."], "sort": "scission of one of its C–H bonds", "lengths_at_its_top_Å": {"C–H, parting": 1.43}, "reaction_energy_eV": {"r²SCAN+rVV10": -3.47, "rev-vdW-DF2": -3.02, "optB88-vdW": -3.03, "spread": "0.45 eV (13%)"}, "vibrations": "estimated", "log10_prefactor_per_second_at_250_C": 11.2, "notes_on_the_results": {"doubts": ["Its saddle wasn't followed down to the reactants and the products.", "The search moved inhibitors by up to 1.8 Å across the face, and the energies include that. No barrier to those moves was calculated, so the layer may block more than this shows."]}}, "notes_on_the_results": {"doubts": ["The search moved inhibitors by up to 1.8 Å across the face, and the energies include that. No barrier to those moves was calculated, so the layer may block more than this shows."]}}, "SiO₂": {"note": "These take the layer as given, though r²SCAN+rVV10 doesn't show it to stay at 250 or 350 °C.", "cell": "1.45 nm², with 149 atoms in the slab and its layer, 1×1 k-points and a cutoff of 540 eV", "whole_molecule": {"held_by": "no bond or hydrogen bond, going by distances", "shortest_distances_Å": {"its H to the face's Si": 2.89}, "height_of_its_Ru_above_the_undisturbed_layer's_highest_heavy_atom_Å": -0.5, "bader_charge_of_the_bound_molecule_e": 0.01, "binding_energy_eV": {"r²SCAN+rVV10": -1.24, "rev-vdW-DF2": -1.13, "optB88-vdW": -1.6, "HSE06-D3(BJ)": -1.26, "ωB97M-V": -1.41, "spread": "0.47 eV (38%)"}, "vibrations": "estimated", "desorption": {"log10_prefactor_per_second_at_250_C": 18.2, "log10_rate_constant_per_second": {"r²SCAN+rVV10": [4.7, 7.3, 9.1], "rev-vdW-DF2": [6.1, 8.4, 10.0], "optB88-vdW": [0.5, 3.9, 6.2], "HSE06-D3(BJ)": [4.6, 7.2, 9.0], "ωB97M-V": [2.8, 5.8, 7.8], "spread": [5.6, 4.5, 3.8]}}}, "fastest_reaction_by_r²SCAN+rVV10_at_250_C": {"equation": "O–H* + Ru(EtCp)₂ → O–Ru(EtCp)* + EtCpH", "sort": "exchange of its EtCp with the face's O–H", "lengths_at_its_top_Å": {"O–H, parting": 1.25, "H–C, forming": 1.32, "Ru–O, forming": 2.27}, "reaction_energy_with_the_by_product_in_the_gas_eV": {"r²SCAN+rVV10": 2.42, "rev-vdW-DF2": 2.37, "optB88-vdW": 2.02, "HSE06-D3(BJ)": 2.39, "ωB97M-V": 2.38, "spread": "0.40 eV (17%)"}, "desorption_barrier_of_the_by_product_eV": {"r²SCAN+rVV10": 0.64, "rev-vdW-DF2": 0.38, "optB88-vdW": 0.56, "HSE06-D3(BJ)": 0.23, "ωB97M-V": 0.59, "spread": "0.41 eV (64%)"}, "vibrations": "estimated", "log10_prefactor_per_second_at_250_C": 11.4}}}, "comparison": {"about": "These are calculated steps on ideal slabs, and no forecast of whether or where a film grows, even where the methods agree. A rule that we built on such steps called 22 of 50 published cases of selective deposition rightly (44%), where always saying “no selectivity” gets 25. What follows comes from the same states as the rates above. The precursor's uptake is how often an empty site gains it for at least a second. Where the bound molecule stays that long, every collision is assumed to count, less any that a calculated saddle before that state turns back. Otherwise it's the collisions times the chance of its likeliest reaction that leaves its central atom there. It has a range where a product can fall back or carry that atom off, or where the whole molecule, if it ignored its neighbours, would fill most sites but leaves within a second, as the further step that uses that state up takes a second or no time. Where r²SCAN+rVV10 has a by-product leave within that second, its calculated exit is the further step, and gives no range. By our own criterion the inhibitor stays where a lone molecule takes the layer's form within 100 s at 100 Pa, and then can't return to the gas within a second. A form that loses an H to a metal, or an acidic one to a bare metallic nitride's N or a metal's adsorbed O (whose hop to the metal is assumed), stays instead unless it's over 0.2 eV uphill in free energy, with that H adsorbed or gone as H₂ at 0.1 Pa, and always where we lack the H's energy. The layer is then taken to be complete, unless heat removes one of its molecules, or takes one over the top of a scission on a metal (other than a β hydrogen's), within a second, which may only thin it, and the precursor then has no rate. Nor has it where a form that wouldn't last crosses such a top, or loses one of two fragments other than H, sooner than it returns to the gas. Otherwise, where no form stays the surface is taken to be clean, though a few molecules may still break there, and where only another form does, whose layer wasn't calculated, the precursor has no rate. A layer is full by our own cut-off on what a further molecule gains, and a missing molecule's site is as it was before the inhibitor came. Further bonds, cross-links and reactions of a molecule's leftover ligands are left out, and only a few sorts of loss were searched. A form that has given off a by-product is assumed not to return, though on a hydroxylated oxide it might, by taking a neighbouring OH's proton.", "the_inhibitor's_fate": {"Ru(0001)": {"note": "These leave out its decomposition, which has no calculated rate.", "r²SCAN+rVV10": ["stays unless it decomposes", "stays unless it decomposes", "stays unless it decomposes"], "rev-vdW-DF2": ["stays unless it decomposes", "stays unless it decomposes", "stays unless it decomposes"], "optB88-vdW": ["stays unless it decomposes", "stays unless it decomposes", "stays unless it decomposes"]}, "SiO₂": {"r²SCAN+rVV10": ["stays", "is thinned by heat", "is thinned by heat"], "optB88-vdW": ["stays", "is thinned by heat", "is thinned by heat"], "HSE06-D3(BJ)": ["stays", "is thinned by heat", "is thinned by heat"], "ωB97M-V": ["stays", "is thinned by heat", "is thinned by heat"]}}}}